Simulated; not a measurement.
{"formula": "NaHgIF2", "space_group": "P2_1/m", "property": "relaxed structure and formation energy", "method": {"name": "r²SCAN+rVV10", "program": "dft"}, "notes": ["A learned potential took the relaxation's first steps, and DFT finished it. No distortion of lower symmetry was looked for, except any that an order of spins or orbitals brings, so the crystal may be unstable against one.", "The values with spin–orbit coupling rest on a further run, with no atom moved. All the others leave it out.", "The hull is built from a list of measured and predicted phases of these elements, in the same method. Most of those were relaxed by a learned potential and then loosely by DFT, which in a few left the potential's cell as it was.", "A label such as F1 counts that element's sites, in the structure's order.", "The formation energy is relative to bcc Na, solid Hg, solid I₂ and F₂ molecules.", "Our list of phases has no other structure of this formula, so none was compared.", "The gap of a halide in r²SCAN+rVV10 is typically 25 to 35% too narrow, by our tests.", "With spin–orbit coupling a gap in r²SCAN+rVV10 is usually too narrow, so it needn't be nearer the real one than the gap without."], "caution": "Some of these results are doubtful; see the notes after them.", "values": {"formation_energy_eV_per_atom": -1.747, "energy_above_hull_meV_per_atom": 44, "cohesive_energy_eV_per_atom": 2.77, "band_gap_eV": 2.09, "gap_is_direct": true, "least_direct_gap_eV": 2.09, "density_g_per_cm3": 6.13, "volume_Å3_per_atom": 21.04, "magnetic_order": "none", "formation_energy_with_spin_orbit_eV_per_atom": -1.737, "band_gap_with_spin_orbit_eV": 1.83, "least_direct_gap_with_spin_orbit_eV": 1.83, "dimensions_of_bonding": 3, "is_polar": false, "nearest_neighbours_Å": {"Hg–F": 2.18, "Na–F": 2.23, "Hg–I": 2.64}, "neighbours": {"Na": "4 F (3 at 2.23 and 1 at 2.25 Å), 2 Na at 3.23 Å and 1 I at 3.29 Å [2 more I at 3.56 Å]", "Hg": "4 F (1 at 2.18, 1 at 2.42 and 2 at 2.49 Å), 3 I (1 at 2.64 and 2 at 3.56 Å) and 2 Na at 3.56 Å [1 more I at 4.21 Å]", "I": "3 Hg (1 at 2.64 and 2 at 3.56 Å) and 3 Na (1 at 3.29 and 2 at 3.56 Å)", "F1": "3 Na at 2.23 Å and 1 Hg at 2.42 Å", "F2": "3 Hg (1 at 2.18 and 2 at 2.49 Å) and 1 Na at 2.25 Å"}, "shortest_distances_of_other_pairs_Å": {"Hg–Hg": 3.79}, "lowest_mixture_of_other_formulas": [{"formula": "NaF", "space_group": "Fm-3m", "share_of_atoms": 0.4, "formation_energy_eV_per_atom": -2.981, "structure_is_from": "the Materials Project"}, {"formula": "HgF2", "space_group": "Pnma", "share_of_atoms": 0.3, "formation_energy_eV_per_atom": -1.662, "structure_is_from": "the Materials Project"}, {"formula": "HgI2", "space_group": "Cmc2_1", "share_of_atoms": 0.3, "formation_energy_eV_per_atom": -0.332, "structure_is_from": "the Materials Project"}], "energy_above_that_mixture_meV_per_atom": 44}, "structure": {"cell": {"a": 6.429, "b": 4.366, "c": 7.677, "beta": 102.48}, "sites": [["Na", "2e", 0.1248, 0.25, 0.4053], ["Hg", "2e", 0.193, 0.25, 0.9093], ["I", "2e", 0.5229, 0.25, 0.7565], ["F", "2e", 0.9452, 0.25, 0.6236], ["F", "2e", 0.9974, 0.25, 0.1086]], "relaxed_in": "r²SCAN+rVV10", "before_relaxation": {"source": "a calculated one from the Alexandria database", "space_group": "P2_1/m", "cell": {"a": 6.654, "b": 4.543, "c": 7.857, "beta": 100.15}, "sites": [["Na", "2e", 0.1158, 0.25, 0.4004], ["Hg", "2e", 0.1858, 0.25, 0.9025], ["I", "2e", 0.5119, 0.25, 0.7524], ["F", "2e", 0.9402, 0.25, 0.6245], ["F", "2e", 0.9967, 0.25, 0.1069]]}}, "notes_on_the_results": {"notes": ["Through its 1 I and 4 F, Na shares edges with 2 Na and 3 Hg, and corners with 2 Na (Na–F–Na 156°) and 3 Hg. Through its 3 I and 4 F, Hg shares edges with 3 Na and 6 Hg, and corners with 3 Na.", "The strongest bonds, judged by their lengths, form layers, but the longer bonds between those add up to enough for the network to count as three-dimensional. They wouldn't if all were about 0.1 Å longer, so calling it three-dimensional says little about how firmly the layers hold.", "The HgF₂ in the mixture lies 8 meV per atom below a measured form, which is in space group Fm-3m (COD 1010580).", "No moments survive from a start with parallel spins.", "The band gap is direct, at Γ."], "on_the_method": {"known_error": "On compounds with a large volume per atom in our tests, it missed measured formation enthalpies by 0.06 eV per atom and volumes by 1.7% on average. Its competing phases and elements may have used any of our builds. Put on one zero, their energies agreed within 0.13 meV per atom in nine of ten, but about one magnetic run in fifty ended in another state."}}, "run_times": {"relaxation_and_ground_state": ["The learned potential PET-MAD, first guess at the structure, which DFT may not use (10 atoms): 11 s on 4 vCPUs (AMD EPYC).", "r²SCAN+rVV10 single point, 2 runs (10 atoms): 7 s (32 k-points) and 16 s (48 k-points, spin-polarised) on 4 vCPUs (Intel Xeon).", "r²SCAN+rVV10 relaxation, 2 runs (10 atoms): 8 s (180 k-points, 2 steps) and 18 s (48 k-points, 9 steps) on 16 vCPUs.", "r²SCAN+rVV10 single point with band energies (10 atoms, 50 k-points, bands at 98 k-points): 10 s on 16 vCPUs (Intel Xeon).", "r²SCAN+rVV10 single point with band energies (10 atoms, 50 k-points, bands at 5 k-points): 9 s on 4 vCPUs (Intel Xeon).", "r²SCAN+rVV10+SOC single point with band energies, 2 runs (10 atoms, 32 k-points): 8 s (with a search for the band edges over many further k-points) and 20 s (bands at 13 k-points) on 16 vCPUs (Intel Xeon).", "Together these used 20 vCPU-minutes."]}}